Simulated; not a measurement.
{"formula": "YScSb", "space_group": "P4/nmm", "property": "surface energy and work function", "of": {"face": "(1 0 0)", "termination": "half a plane of YScSb, with YScSb at 2.17 Å beneath it as cut"}, "method": {"name": "r²SCAN on a slab", "program": "dft", "known_error": "In our r²SCAN tests on four faces of Fe and Ni, work functions were 0.25 to 1.0 eV too low, and Fe's mean surface energy matched measurement; other magnets' are untested."}, "notes": ["Those differ slightly, which adds to the error of any difference between the runs, and can by itself fail a check.", "The slab was started in the crystal's magnetic order, and no other was tried at the face.", "The surface stress is rough: in our test on one face of a metal, it went from 0.8 to 1.9 N/m with the mesh and the thickness.", "The cut leaves half of one plane on each side, and a face that ends in a whole plane can have very different values.", "The slab is bare and stoichiometric. A learned potential (PET-OMat) chose its cut and starting positions, from which r²SCAN relaxed it. A reconstruction may have been missed, and no other thickness was tried.", "The values leave out spin–orbit coupling."], "caution": "The crystal's structure or ground state is in some doubt; see the notes after the results.", "values": {"surface_energy_J_per_m2": 1.29, "work_function_eV": 3.62, "tensile_surface_stress_averaged_over_directions_N_per_m": 1.3, "outer_atoms_move_out_from_slab_middle_A": {"Sc": 0.06, "Sb": 0.04, "Y": -0.22}}, "structure": {"origin_choice": 2, "cell": {"a": 4.34, "c": 8.186}, "sites": [["Y", "2c", 0.25, 0.25, 0.3499], ["Sc", "2a", 0.75, 0.25, 0], ["Sb", "2c", 0.25, 0.25, 0.7356]], "relaxed_in": "r²SCAN", "starting_structure": "a calculated one from the Materials Cloud three-dimensional crystals database, as copied in the data set Massive Atomic Diversity", "slab": {"atoms": 36, "thickness_A": 13.0, "surface_cell": {"a": 4.34, "b": 16.37, "gamma": 90.0}}}, "ground_state": {"method": "r²SCAN", "program": "dft", "energy_above_hull_meV_per_atom": 0, "magnetic_order": "ferromagnetic", "kind_of_order_is_decided_in_this_method": false}, "notes_on_the_results": {"notes": ["The cut breaks 14.1 Y–Sb (3.15 to 3.16 Å), 5.6 Sc–Sb (3.06 Å), 5.6 Sc–Sc (3.07 Å), 5.6 Y–Sc (3.59 Å) and 5.6 Y–Y (3.93 Å) bonds per nm², for the two new faces together.", "Another cut of this face gives 1.18 J/m².", "The remaining notes are on the crystal's structure and ground state.", "Learned potentials relaxed some other structures of this formula and put them higher, and DFT didn't calculate them, so one may still be lower.", "The magnetic order is undecided, since the lowest states are too close to rank with confidence. DFT often gives a metal weak moments that the real one lacks, so this one's may not be real."]}, "run_times": {"this_property": ["The learned potential PET-OMat, first guess at the structure, which DFT may not use (6 atoms): 11 s on 4 vCPUs (AMD EPYC).", "The learned potential PET-OMat, screening and relaxations of candidate slabs, 3 runs (at most 96 atoms): from 26 s (1 face) to 92 s (12 faces) on 16 vCPUs, summing to 2.5 min.", "r²SCAN relaxation in a fixed cell, 4 runs (spin-polarised, cell with vacuum): from 18 s (12 atoms, 81 k-points, 4 steps) to 7.5 min (36 atoms, 27 k-points, 5 steps) on 16 vCPUs (AMD EPYC), summing to 14 min.", "r²SCAN single point, 9 runs (spin-polarised): from 17 s (6 atoms, 1,352 k-points) to 6.7 min (36 atoms, 52 k-points, cell with vacuum) on 16 vCPUs (AMD EPYC), summing to 14 min.", "r²SCAN relaxation in a fixed cell (18 atoms, 45 k-points, spin-polarised, cell with vacuum, 4 steps): 2.8 min on 16 vCPUs (AMD EPYC).", "Together these used 8.9 vCPU-hours.", "These runs were for 5 cuts of its faces together."]}}